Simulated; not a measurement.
{"formula": "Y2TaRu5B2", "space_group": "P4/mbm", "property": "plasma frequency and Fermi velocity", "method": {"name": "r²SCAN", "program": "The DFT code and BoltzTraP2 26.3.1", "known_error": "In our tests on 28 metals, its plasma frequencies missed the measured ones by 13% in the median and were mostly too high, most of all in the magnets Fe and FeSn, at 1.7 and 2.6 times the measured."}, "notes": ["BoltzTraP2 interpolated the bands from 200 irreducible k-points. The sums over the Fermi surface are at 300 K, without spin–orbit coupling. The plasma frequency is Drude's, unscreened. All electrons are taken to have one mean free path λ, which isn't calculated. Correlations that make electrons heavier are left out."], "structure": {"cell": {"a": 9.628, "c": 3.111}, "sites": [["Y", "4g", 0.175, 0.675, 0], ["Ta", "2a", 0, 0, 0], ["Ru", "2c", 0, 0.5, 0.5], ["Ru", "8j", 0.0708, 0.2178, 0.5], ["B", "4g", 0.3796, 0.8796, 0]], "relaxed_in": "r²SCAN", "starting_structure": "a calculated one from the Alexandria database"}, "values": {"plasma_frequency_eV": 3.63, "rms_fermi_velocity_1e5_m_per_s": 3.56, "resistivity_times_mean_free_path_1e-16_ohm_m2": 15.1, "lowest_plasma_frequency_eV": 2.88, "highest_plasma_frequency_eV": 4.8, "resistivity_times_mean_free_path_along_best_axis_1e-16_ohm_m2": 9.43, "resistivity_times_mean_free_path_along_worst_axis_1e-16_ohm_m2": 21.7}, "ground_state": {"method": "r²SCAN", "program": "dft", "energy_above_hull_meV_per_atom": 0, "magnetic_order": "none"}, "notes_on_the_results": {"notes": ["The plasma frequency is 2.88 eV in the ab plane and 4.80 along c, with a root mean square of 3.63. On their own k-mesh, these sums have 0.58 states per eV and atom at the Fermi level.", "The resistivity times λ is 21.7 × 10⁻¹⁶ Ω m² in the ab plane and 9.43 along c, with a harmonic mean of 15.1."]}, "run_times": {"this_property": ["r²SCAN single point with band energies, 5 runs (20 atoms, 144 k-points): from 10 s (bands at 42 k-points) to 43 s (bands at 320 k-points) on 16 vCPUs, summing to 2.1 min.", "BoltzTraP2, band interpolation and Boltzmann transport, 3 runs (20 atoms, 12 bands): from 5 s (42 irreducible k-points) to 6 s (200 irreducible k-points) on 4 vCPUs (AMD EPYC), summing to 16 s.", "Together these used 34 vCPU-minutes."]}}